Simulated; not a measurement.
{"formula": "RuIr", "space_group": "P-6m2", "property": "relaxed structure and formation energy", "method": {"name": "r²SCAN", "program": "dft", "known_error": "On alloys and other crystals with few anions or none in our tests, it missed measured formation enthalpies by 0.05 eV per atom and volumes by 1.5% on average. Its competing phases and elements may have used any of our builds. Put on one zero, their energies agreed within 0.13 meV per atom in nine of ten, but about one magnetic run in fifty ended in another state."}, "notes": ["A learned potential took the relaxation's first steps, and DFT finished it. No distortion of lower symmetry was looked for, except any that an order of spins or orbitals brings, so the crystal may be unstable against one.", "The values with spin–orbit coupling rest on a further run, with no atom moved. All the others leave it out.", "The hull is built from a list of measured and predicted phases of these elements, in the same method. Most of those were relaxed by a learned potential and then loosely by DFT, which in a few left the potential's cell as it was.", "In our tests the cohesive energies of 22 transition metals missed by 0.4 eV per atom on average, and a compound carries its elements' errors in proportion.", "The states at the Fermi level are averaged over about 0.1 eV.", "The formation energy is relative to hcp Ru and fcc Ir.", "The relaxed crystal is itself among the listed phases, one from the Materials Project."], "values": {"formation_energy_eV_per_atom": -0.031, "energy_above_hull_meV_per_atom": 21, "cohesive_energy_eV_per_atom": 6.74, "band_gap_eV": 0.0, "states_at_fermi_level_per_eV_per_atom": 0.88, "unenhanced_sommerfeld_coefficient_mJ_per_K2_per_mol_of_atoms": 2.07, "density_g_per_cm3": 17.58, "volume_Å3_per_atom": 13.85, "magnetic_order": "none", "formation_energy_with_spin_orbit_eV_per_atom": -0.037, "band_gap_with_spin_orbit_eV": 0.0, "states_at_fermi_level_with_spin_orbit_per_eV_per_atom": 0.93, "dimensions_of_bonding": 3, "is_polar": false, "nearest_neighbours_Å": {"Ru–Ir": 2.67}, "neighbours": {"Ru": "6 Ir at 2.67 Å and 6 Ru at 2.72 Å [anticuboctahedron]", "Ir": "6 Ru at 2.67 Å and 6 Ir at 2.72 Å [anticuboctahedron]"}, "lowest_mixture_of_other_formulas": [{"formula": "Ru2Ir", "space_group": "Cmcm", "share_of_atoms": 0.667, "formation_energy_eV_per_atom": -0.057, "structure_is_from": "Alexandria"}, {"formula": "RuIr5", "space_group": "Cmmm", "share_of_atoms": 0.333, "formation_energy_eV_per_atom": -0.038, "structure_is_from": "Alexandria"}], "energy_above_that_mixture_meV_per_atom": 20}, "structure": {"cell": {"a": 2.721, "c": 4.322}, "sites": [["Ru", "1a", 0, 0, 0], ["Ir", "1d", "1/3", "2/3", 0.5]], "relaxed_in": "r²SCAN", "before_relaxation": {"source": "a calculated one from the Materials Project", "space_group": "P-6m2", "cell": {"a": 2.725, "c": 4.331}, "sites": [["Ru", "1a", 0, 0, 0], ["Ir", "1d", "1/3", "2/3", 0.5]]}}, "notes_on_the_results": {"notes": ["The crystal lies 21 meV per atom above another structure of this formula, one from our own calculations in space group Pmma. That structure has a formation energy of −0.052 eV per atom and 13.8 Å³ per atom, and is listed with 4 atoms in its primitive cell. On its own mesh of k-points, that structure's gap is zero in r²SCAN.", "No lower state came from starting with parallel or opposed spins. The first, coarse run had moments, which died in the relaxation."]}, "run_times": {"relaxation_and_ground_state": ["r²SCAN single point, 14 runs: from 6 s (2 atoms, 2,560 k-points, light settings) to 24 s (4 atoms, 1,500 k-points, spin-polarised, light settings) on 4 vCPUs, summing to 3.1 min.", "r²SCAN relaxation, 3 runs (2 atoms): from 10 s to 36 s (both of those: 3,888 k-points, spin-polarised, 5 steps) on 4 vCPUs, summing to 60 s.", "r²SCAN single point with band energies (2 atoms, 1,764 k-points, bands at 502 k-points): 7 s on 4 vCPUs (Intel Xeon 6975P-C).", "r²SCAN single point with density of states (2 atoms, 5,733 k-points): 6 s on 4 vCPUs (AMD EPYC 9R45).", "r²SCAN+SOC single point with density of states (2 atoms, 5,733 k-points): 18 s on 4 vCPUs (Intel Xeon 6975P-C).", "Together these used 18 vCPU-minutes."]}}